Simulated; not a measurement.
{"formula": "CaSiSe3", "space_group": "P2_1/c", "property": "electric field gradients and quadrupole couplings", "method": {"name": "r²SCAN+rVV10", "program": "dft", "known_error": "In our tests on 74 crystals, 83 quadrupole couplings of various elements lay typically 10% from the measured ones, and within 25% four times in five, though small ones can be far off."}, "notes": ["The gradients are for atoms at rest. Vzz is the tensor's principal value of largest size. A coupling is the size of eQVzz/h, for the isotope's tabulated quadrupole moment Q (Stone, IAEA, INDC(NDS)-0833, 2021). A site's number counts its element's sites in the structure's order.", "The remaining notes are on the crystal's structure and ground state.", "The gap in r²SCAN+rVV10 is typically 20 to 30% too narrow, by our tests."], "caution": "Some of these results are doubtful; see the notes after them.", "structure": {"cell": {"a": 7.301, "b": 7.185, "c": 11.689, "beta": 113.87}, "sites": [["Ca", "4e", 0.2418, 0.1366, 0.2336], ["Si", "4e", 0.3578, 0.606, 0.3768], ["Se", "4e", 0.1436, 0.6694, 0.8675], ["Se", "4e", 0.3056, 0.1565, 0.9807], ["Se", "4e", 0.3501, 0.5193, 0.1924]], "relaxed_in": "r²SCAN+rVV10", "starting_structure": "a calculated one from the Alexandria database"}, "values": {"sites": {"Ca": {"Vzz_1e21_V_per_m2": 3.7, "asymmetry": 0.33, "Vzz_axis": "towards a neighbouring Se", "isotope": "43Ca", "quadrupole_coupling_size_MHz": 3.65, "highest_NQR_line_MHz": 0.773}, "Si": {"Vzz_1e21_V_per_m2": -3.5, "asymmetry": 0.85}, "Se1": {"Vzz_1e21_V_per_m2": 29.3, "asymmetry": 0.28}, "Se2": {"Vzz_1e21_V_per_m2": -25.2, "asymmetry": 0.49}, "Se3": {"Vzz_1e21_V_per_m2": 29.5, "asymmetry": 0.24}}}, "ground_state": {"method": "r²SCAN+rVV10", "program": "dft", "energy_above_hull_meV_per_atom": 76, "magnetic_order": "none"}, "notes_on_the_results": {"notes": ["Where the asymmetry is near 1, Vzz's sign and axis say little."]}, "run_times": {"this_property": ["r²SCAN+rVV10 single point with electric field gradients (20 atoms, 72 k-points): 17 s on 16 vCPUs (AMD EPYC)."]}}